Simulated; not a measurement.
{"formula": "Rb3Cu2FeCl9", "space_group": "P-3m1", "property": "magnetic ground state among collinear orders", "method": {"name": "r²SCAN+U (U = 2.5 eV on Fe)", "program": "dft", "known_error": "On oxides and halides with a U in our tests, it told rightly whether a magnet has a net moment or is an antiferromagnet in 158 of 184, missed measured ordered moments by 0.3 μB on average, and gave an order to 10 of 11 that really have none. Its competing phases and elements may have used any of our builds. Put on one zero, their energies agreed within 0.13 meV per atom in nine of ten, but about one magnetic run in fifty ended in another state."}, "notes": ["The moments are spins alone, and a site's is that within a sphere whose radius is about 0.4 of its atom's shortest bond.", "A label such as Cl1 counts that element's sites, in the structure's order.", "The polarisation is averaged over about 0.1 eV.", "r²SCAN binds monovalent Cu in halides too weakly against divalent Cu and the metal, by 0.3 to 0.5 eV for each Cu atom in our tests against measurement. So it makes the real CuCl, CuBr and CuI unstable, and halides with less Cu too stable."], "caution": "Some of these results are doubtful; see the notes after them.", "values": {"magnetic_order": "ferrimagnetic", "kind_of_order_is_decided_in_this_method": true, "net_moment_μB_per_formula_unit": 4.0, "magnetisation_T": 0.13, "site_moments_μB": {"Cu": -0.26, "Fe": 3.99, "Cl1": -0.05, "Cl2": 0.08}, "spin_polarisation_at_fermi_level_percent": 100, "whole_band_gap_of_the_insulating_spin_eV": 0.62, "list_of_orders": [{"order": "the ground state's order (spins opposed in none of the Cu–Cu pairs at 4.76 Å and all of the Cu–Fe pairs at 5.00 Å)", "energy_meV_per_magnetic_atom": -31}, {"order": "spins opposed in 1/3 of the Cu–Cu pairs at 4.76 Å and 2/3 of the Cu–Fe pairs at 5.00 Å", "energy_meV_per_magnetic_atom": -15.1}, {"order": "spins opposed in 2/3 of the Cu–Cu pairs at 4.76 Å and 1/3 of the Cu–Fe pairs at 5.00 Å", "energy_meV_per_magnetic_atom": -1.9}, {"order": "parallel spins (0.4 μB on Cu)", "energy_meV_per_magnetic_atom": 0}]}, "structure": {"cell": {"a": 6.951, "c": 8.537}, "sites": [["Rb", "1a", 0, 0, 0], ["Rb", "2d", "1/3", "2/3", 0.33], ["Cu", "2d", "1/3", "2/3", 0.8497], ["Fe", "1b", 0, 0, 0.5], ["Cl", "3e", 0.5, 0, 0], ["Cl", "6i", 0.1646, 0.8354, 0.6634]], "relaxed_in": "r²SCAN+U (U = 2.5 eV on Fe)", "starting_structure": "a calculated one from the Alexandria database"}, "ground_state": {"method": "r²SCAN+U", "program": "dft", "energy_above_hull_meV_per_atom": 20}, "notes_on_the_results": {"notes": ["By their coarse meshes of k-points, the list's energies can be several meV off.", "Spins are parallel out to 4.76 Å, and opposed in all of the Cu–Fe pairs at 5.00 Å and in all at 6.85 Å. The pairs that Cl bridges at over 140° are Cu–Cl–Cu at 4.76 Å (180°), all parallel; and Cu–Cl–Fe at 5.00 Å (177°), all opposed.", "This is the lowest state found from ten collinear starts. The list's distances and energies, per Cu or Fe atom, are from rougher runs with fewer k-points, on the structure relaxed from parallel spins. With the full k-points, and relaxed only where that promised a gain, this state lies 31 meV per Cu or Fe atom below parallel spins. Relaxing this order promised next to no gain, so its structure is the one to which the parallel start relaxed. The list leaves out further states, from +7.4 up.", "The Cu ions lie on a symmetry axis and, by a rough count from the net moment, may have their d level partly filled, and no run started from a Jahn–Teller distortion that alternates from ion to ion. So r²SCAN+U could have missed a gap that needs such a distortion, or an order of the orbitals or charges.", "The electrons with a U may settle in several states, and this is the lowest that a search found in this cell.", "It is a half-metal, with its gap in the minority spin.", "The crystal comes out as a metal with its U, which suits insulators: a U favours moments, and an order of charges or orbitals that would open a gap can be missed."]}}